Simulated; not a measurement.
{"film": "amorphous In–Ga oxide (In:Ga = 1:5)", "defect": "an oxygen vacancy", "method": "Plane-wave PAW DFT in VASP 6.6.1, with the potentials In_d, Ga_d_GW, Zn, O and H, at 450 eV, in a periodic amorphous cell of about 72 metal atoms, made self-consistent at the one k-point (¼, ¼, ¼). Each run begins with a rough one in PBEsol, which in a charged cell gives a BRMIX warning, as it starts from neutral atoms. Every run is a single point at a structure that r²SCAN relaxed in our DFT code, in a cell that a learned potential had quenched. A defect's structure is a minimum from a search about one site. It needn't be the lowest there, nor its charge the stable one. The cell has one defect for about 100 O, and a uniform background cancels any charge. Its O are matched to the perfect film's by the least movement, which also names any vacant site, and a distance from the defect is from the nearest of that site and its H. r²SCAN and LAK are meta-GGAs, and HSE06 is a screened hybrid. A quadrupole coupling, as NMR sees it, is C_Q = eQV_zz/h, where V_zz is the largest principal value in size of the electric field gradient at the nucleus, with the atoms at rest and no spin. η is that tensor's asymmetry, from 0 to 1, and near 1 the sign of C_Q means little. Q is 2.85783 for ²H, −25.58 for ¹⁷O, 772 for ¹¹⁵In, 107 for ⁷¹Ga and 122 for ⁶⁷Zn, in mb (Pyykkö, Mol. Phys. 116, 1328, 2018), the last good to 8%. The cores are frozen, so their polarisation is left out. The atoms described are any H, any hydroxyl's O, the nearest metal to any H on metal and, where electrons are trapped, the nearby metal or pair of metals whose spheres gain most s electrons in r²SCAN. Beside an H, those must also match the metals that hold the electrons in our DFT code. If that leaves no O or no metal, the most changed one is added, which is that within 4 Å whose 1s level the defect moves most, up or down. In, Ga and Zn count as bonded to O within 2.65, 2.35 and 2.5 Å, and to H within 2.45, 2.2 and 2.25, and H to O within 1.3.", "film's_making": "The film is modelled by 8 cubic, periodic and stoichiometric cells of 180 atoms, with no surface and no hydrogen of their own. A learned potential cooled each from a melt, at 10 K/ps from 1,900 to 700 K, at no pressure. r²SCAN relaxed the cells to zero pressure, though a cube keeps a shear stress of about 1 GPa, and aged them: it put a vacancy (neutral, and +2) or a proton at each O, or a hydride beside each metal atom, relaxed, undid that and relaxed again, and kept any form that was over 0.04 eV lower with no O–O or metal–metal bond. A wider search can still find lower ones. A sputtered or ALD film isn't made so, and its structure may differ.", "known_errors": "Against PySCF's r²SCAN with all electrons in 11 small molecules, the gradients at In, Ga and Zn were on average 10 to 12% too small with the usual potentials, and 2 to 4% with semicore ones, which free the next s and p shells. With either they were about 4% too small at O, and 3% too large at H. In four cells of amorphous InGaZnO₄, semicore potentials raised In's by 10%, Ga's by 9% and Zn's by 4%. No value here is corrected for that. In five defects' cells with the usual potentials, a cutoff of 600 eV or four k-points moved an element's in r²SCAN by under 1% on average. No larger cell was tried, and no second code has repeated a film.", "lab_check": "Against seven measured couplings of Zn, Ga and O in crystalline oxides and hydroxides, r²SCAN's median miss was 20%, which misses our bar of 15%, LAK's 20% and HSE06's 18%. r²SCAN's were 20 to 26% too small at three Ga, 43% at the one Zn, and up to 17% too large at three O. With semicore potentials, which we tried afterwards, its median miss was 18%. We found none at In or H, or in a film.", "series": "Quadrupole couplings: oxygen vacancies in amorphous In–Ga oxide (In:Ga = 1:5)", "cell": {"name": "cell 2, site 98", "atoms_with_no_defect": "In12 Ga60 O108", "side_Å": 12.98, "film's_density_g/cm³": 5.5}, "charge": "+2", "metals_about_the_vacant_site_in_the_perfect_film": "Ga3", "atoms_within_4_Å_of_the_defect_or_described_below,_by_their_numbers_in_this_cell,_xyz_in_Å": "the vacant site: 0.00 0.00 0.00; O 77: 1.79 0.26 0.41; Ga 62: 1.00 1.88 0.23; O 79: 0.05 -2.30 -0.84; O 178: -2.42 0.34 0.57; Ga 66: -0.63 -1.22 -2.18; O 161: -1.30 0.51 -2.25; Ga 38: -1.67 -0.79 1.90; O 95: -0.65 2.84 -0.11; O 81: -0.29 -0.26 3.02; O 119: 1.48 1.42 -2.30; Ga 41: -2.13 2.15 0.87; O 133: 0.93 2.50 2.00; Ga 67: 1.90 -2.61 -1.04; O 82: -1.29 -2.59 1.78; O 72: 0.84 -0.93 -3.19; Ga 36: 3.21 0.00 1.52; Ga 44: -0.03 1.39 -3.37; Ga 21: 2.57 -0.11 -2.79; O 104: 2.37 3.03 -0.32; O 120: -3.32 -2.17 -0.43; O 75: 3.21 -1.52 -1.83", "about_this_form": ["A wider search in r²SCAN has since found a lower form at this site and charge.", "The film doesn't go back once this defect is undone, so its changes include a lasting rearrangement."], "nuclei": [{"nucleus": "¹⁷O of atom 79", "is": "the most changed O within 4 Å", "neighbours_(and_how_many_O_each_metal_has)": "Ga at 1.84 Å (4 O), Ga at 1.89 Å (4 O), In at 2.20 Å (5 O)", "from_the_defect_Å": 2.44, "in_the_perfect_film": "Ga at 1.85 Å (4 O), Ga at 1.96 Å (5 O), In at 2.13 Å (5 O)", "moved_from_there_Å": 0.29, "in_the_perfect_film_in_r²SCAN": {"C_Q_MHz": 5.74, "η": 0.7}, "C_Q_MHz": {"r²SCAN": 6.2, "LAK": 5.82, "HSE06": 6.41}, "η": {"r²SCAN": 0.49, "LAK": 0.53, "HSE06": 0.47}}, {"nucleus": "⁷¹Ga of atom 41", "is": "the most changed metal within 4 Å", "neighbours": "O at 1.85, 1.86, 1.88 and 1.90 Å; nearest metal Ga at 2.77 Å", "from_the_defect_Å": 3.15, "in_the_perfect_film": "O at 1.85, 1.86, 1.88 and 1.89 Å; nearest metal Ga at 2.74 Å", "moved_from_there_Å": 0.06, "in_the_perfect_film_in_r²SCAN": {"C_Q_MHz": 11.8, "η": 0.83}, "C_Q_MHz": {"r²SCAN": 10.5, "LAK": 10.6, "HSE06": 11.0}, "η": {"r²SCAN": 0.88, "LAK": 0.89, "HSE06": 0.91}}], "other_atoms_within_4_Å": {"columns": "the atom (and its neighbours), its distance from the defect in Å, C_Q in MHz in the perfect film in r²SCAN, the same here in r²SCAN, LAK and HSE06, and η here in r²SCAN", "rows": ["O 77 (Ga2, was Ga3) 1.85 -3.83 -6.92 -6.64 -7.12 0.55", "Ga 62 (4 O, was 5 O) 2.14 14.9 -21.8 -21.8 -22.9 0.68", "O 178 (Ga3) 2.51 7.40 6.86 6.49 7.04 0.03", "Ga 66 (4 O, was 5 O) 2.58 22.3 16.7 16.6 17.3 0.88", "O 161 (Ga3) 2.65 5.65 4.73 4.41 4.89 0.80", "Ga 38 (4 O) 2.65 18.4 14.4 14.5 15.1 0.75", "O 95 (Ga3) 2.91 6.21 6.74 6.44 6.87 0.17", "O 81 (InGa2) 3.04 4.31 4.37 4.10 4.48 0.86", "O 119 (Ga3) 3.08 3.70 3.51 3.33 3.64 0.83", "O 133 (InGa2) 3.34 4.98 4.83 4.53 5.00 0.18", "Ga 67 (4 O) 3.39 20.9 15.4 15.5 16.0 0.79", "O 82 (InGa2) 3.40 5.45 6.02 5.56 6.26 0.59", "O 72 (Ga3) 3.43 3.68 -3.77 -3.57 -3.90 1.00", "Ga 36 (4 O) 3.55 -13.0 -18.4 -18.3 -19.2 0.15", "Ga 44 (4 O) 3.65 9.1 -12.1 -12.2 -12.7 0.82", "Ga 21 (5 O) 3.79 -17.6 -12.7 -12.7 -13.2 0.67", "O 104 (Ga3) 3.87 4.26 4.79 4.49 4.99 0.54", "O 120 (InGa2) 3.99 3.01 -2.44 -2.30 -2.56 0.93", "O 75 (Ga3) 3.99 4.44 4.63 4.31 4.86 0.28"]}, "run_times": ["r²SCAN ground state, with core levels and field gradients, in VASP, 2 runs (179 to 180 atoms): 622 to 644 s each on 16 vCPUs (Intel Xeon).", "LAK ground state, with core levels and field gradients, in VASP (179 atoms): 989 s on 16 vCPUs (AMD EPYC).", "HSE06 ground state, with core levels and field gradients, in VASP (179 atoms): 3,824 s on 16 vCPUs (AMD EPYC)."]}